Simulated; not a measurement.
{"series": "Co(acac)2* → Co(CH3C(O)CHC(CH2)O)(acac)* + H* (acac is acetylacetonate, C5H7O2) on CoSi₂(111)", "what_changes": "the layer that covers the face", "about": "These values are gathered from the members' own records, and the series may have further members that aren't given here. A pair of members is compared in the methods that have both. The methods disagree on it if two put it in opposite orders, each by more than any stated margin, and it's otherwise too close to tell if one is within that margin. Signs are counted likewise. A percentage is null where the mean size is within the margin. Agreement between methods doesn't show that they're right.", "quantities": [{"quantity": "the top above the free molecule, in eV", "methods_and_checks": ["Plane-wave PAW DFT. rev-vdW-DF2 made the structures and vibrations, from starts that learned potentials proposed, and r²SCAN+rVV10, optB88-vdW and RPBE are single points on those structures. optB88-vdW is close kin to rev-vdW-DF2, so their agreement shows little. RPBE has no dispersion, so it binds large fragments too weakly, to the slab and to each other. A star marks what is adsorbed. Energies are electronic, with no zero-point energy unless they say so. PET-MAD ran with D3 dispersion. A covered cell keeps its whole layer, and no barrier to getting through that is counted. Against 15 barriers of small molecules on Ru, Rh, Ir and NiAl, derived from measurements (three are those of functionals that match molecular beams, one of them RPBE), the mean absolute error was 0.41 eV (46% of the mean size) in rev-vdW-DF2, 0.50 (55%) in r²SCAN+rVV10, 0.35 (39%) in optB88-vdW and 0.16 (18%) in RPBE. On average rev-vdW-DF2 put the 7 from the gas 0.56 eV (77%) too low, the 5 splittings on the surface 0.29 eV (31%) too low and the 3 recombinations 0.28 eV (22%) too high. In rev-vdW-DF2, 29 differences between them of over 0.2 eV (0.87 on average) were 58% off, and 86% had the right sign. So rev-vdW-DF2 missed our pass mark (0.2 eV and 25%, with differences under 50% off and 85% right in sign). RPBE met it. Trends between faces are barely tested. No measured case had a halogen, a precursor or a large ligand, or was on Mo or a silicide. That check is of clean faces. Among spectators only two values were checked, water's binding among O on Ru and CO's barrier to burning among O on Rh (with 0.44 of a layer, against the measured 0.5), and the mean absolute error was 0.18 eV (20% of the mean size) in rev-vdW-DF2, 0.33 (37%) in r²SCAN+rVV10, 0.18 (21%) in optB88-vdW and 0.27 (30%) in RPBE. These are too few for a pass."], "members": [{"member": "none", "rev-vdW-DF2": -1.5, "r²SCAN+rVV10": -1.49, "optB88-vdW": -1.58, "RPBE": 1.04}, {"member": "N(CH3)2*, 4 in the cell, or 2.7 a nm²", "rev-vdW-DF2": -0.74, "r²SCAN+rVV10": -0.53, "optB88-vdW": -0.98, "RPBE": 2.27}, {"member": "acac*, 4 in the cell, or 2.7 a nm² (acac is acetylacetonate, C5H7O2)", "note": "Its own record lists doubts. ", "rev-vdW-DF2": 1.02, "r²SCAN+rVV10": 1.22, "optB88-vdW": 0.69, "RPBE": 2.87}, {"member": "CH3*, 6 in the cell, or 4.0 a nm²", "note": "Its own record lists doubts.", "rev-vdW-DF2": -1.07, "r²SCAN+rVV10": -1.28, "optB88-vdW": -1.03, "RPBE": 1.91}, {"member": "I*, 7 in the cell, or 4.7 a nm²", "note": "Its own record lists doubts. ", "rev-vdW-DF2": -0.26, "r²SCAN+rVV10": -0.01, "optB88-vdW": -0.42, "RPBE": 3.0}, {"member": "Cl*, 8 in the cell, or 5.4 a nm²", "rev-vdW-DF2": -1.66, "r²SCAN+rVV10": -1.33, "optB88-vdW": -1.97, "RPBE": 1.32}, {"member": "Co*, 9 in the cell, or 6.1 a nm²", "note": "Its own record lists doubts.", "rev-vdW-DF2": -2.65, "r²SCAN+rVV10": -2.59, "optB88-vdW": -2.62, "RPBE": 0.49}, {"member": "H*, 12 in the cell, or 8.1 a nm²", "note": "Its own record lists doubts. ", "r²SCAN+rVV10": -1.11, "optB88-vdW": -1.68, "RPBE": 1.26}, {"member": "Si*, 24 in the cell, or 16.1 a nm²", "rev-vdW-DF2": -0.97, "r²SCAN+rVV10": -0.89, "optB88-vdW": -1.15, "RPBE": 1.31}]}]}